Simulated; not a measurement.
{"formula": "NaGaO2", "space_group": "Pbca", "property": "Bader charges", "method": {"name": "r²SCAN, with Bader's analysis of the density", "program": "our DFT code", "known_error": "In our tests on over 100 crystals, our DFT code's and VASP's mean charges of an element differed by 0.01 e in the median, and by about 0.3 e at most, in perchlorates, where our DFT code's match a calculation with all the electrons."}, "notes": ["A Bader charge is not an oxidation state: in a salt it's usually smaller, and in an alloy it also counts how the atoms share the space.", "Our own script averages the atoms' charges, and gives any maximum of the density on a bond between two like atoms of a non-metal or metalloid to those atoms.", "The remaining notes are on the crystal's structure and ground state.", "A real form can lie above another if it is made at high pressure or temperature. DFT can also misrank two forms, as r²SCAN puts rutile above anatase, and hcp Co above bcc.", "The gap in r²SCAN is typically 20 to 30% too narrow, by our tests."], "values": {"mean_charges_e": {"Na": 0.88, "Ga": 1.9, "O": -1.39}, "mean_basin_volumes_Å3": {"Na": 8.7, "Ga": 9.0, "O": 17.0}}, "structure": {"cell": {"a": 5.292, "b": 10.571, "c": 14.807}, "sites": [["Na", "8c", 0.185, 0.2266, 0.1898], ["Na", "8c", 0.2217, 0.0151, 0.0628], ["Ga", "8c", 0.1929, 0.2224, 0.4379], ["Ga", "8c", 0.197, 0.5246, 0.8128], ["O", "8c", 0.1357, 0.5205, 0.2087], ["O", "8c", 0.1532, 0.7291, 0.044], ["O", "8c", 0.2088, 0.5559, 0.4179], ["O", "8c", 0.2258, 0.6964, 0.8317]], "relaxed_in": "r²SCAN", "starting_structure": "a measured one from the Crystallography Open Database"}, "ground_state": {"method": "r²SCAN", "program": "our DFT code", "energy_above_hull_meV_per_atom": 8, "magnetic_order": "none"}, "notes_on_the_results": {"notes": ["The remaining notes are on the crystal's structure and ground state.", "The crystal lies 8 meV per atom above another structure of this formula, a measured one (COD 1535667) in space group Pna2_1."]}, "run_times": {"this_property": ["Our DFT code, r²SCAN single point with Bader charges (64 atoms, 48 k-points): 40 s on 16 vCPUs (Intel Xeon)."]}}